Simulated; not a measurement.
{"formula": "LaSc5In6", "space_group": "Immm", "property": "orbital make-up of the electronic states", "method": {"name": "r²SCAN, with Löwdin's projections of the states", "program": "our DFT code", "known_error": "In our tests on 61 crystals, our DFT code and VASP agreed within 0.05 eV on a centre and 1 point on a share nine times in ten, but another choice of orbitals often changes a share by 10 to 60% of itself, and typically moves a centre by 0.1 eV, or by 0.3 for an early metal's d and 0.7 for a metal's p."}, "notes": ["Our DFT code projects the states on free atoms' orbitals, made orthogonal by Löwdin's method, and our own script averages over energy, so counts and shares are approximate.", "A shell's centre is the mean energy of the middle 80% of its filled states, over all its element's atoms, and its marks are the means around their 10% and 90% points. Its count includes its share of the bonds, so a formally empty shell has one too.", "Energies are from the Fermi level, and states are counted down to −12 eV, or −17 for La 5d, Sc 3d, In 5s and In 5p. A shell may have gaps between its marks, so its centre is a mean and needn't be a level. Weight in a distant band can pull a mark far out, and the centre too.", "Densities of states are of both spins, and are converged to about 5%, except beside narrow peaks and in dips. Those at the Fermi level are averaged over about 0.1 eV, so beside a steep edge they take in its tail.", "The rest of the states lies in shells that aren't named, such as most elements' outer s, or in no orbital, as between the atoms. Most metals' empty p shells aren't projected on, so their neighbours' counts and shares take in part of that weight.", "The d shells of La and Sc are wide enough to take in part of the neighbours' states, so their weight in the filled states and at the Fermi level can be too high.", "The f shell of La is empty in the free atom, so its count is mixed in from other states, and its weight in the filled states and at the Fermi level depends much on the projection.", "These states are calculated without spin–orbit coupling, which would split In 5p."], "values": {"filled_shells": {"La 5d": {"electrons_per_atom": 2.6, "centre_eV": -2.12, "lower_mark_eV": -5.8, "upper_mark_eV": -0.3}, "La 4f": {"electrons_per_atom": 0.1, "centre_eV": -1.2, "lower_mark_eV": -3.5, "upper_mark_eV": -0.2}, "Sc 3d": {"electrons_per_atom": 1.8, "centre_eV": -1.61, "lower_mark_eV": -5.0, "upper_mark_eV": -0.2}, "In 5s": {"electrons_per_atom": 1.2, "centre_eV": -5.96, "lower_mark_eV": -7.7, "upper_mark_eV": -3.0}, "In 5p": {"electrons_per_atom": 2.3, "centre_eV": -2.52, "lower_mark_eV": -6.0, "upper_mark_eV": -0.8}}, "states_at_the_fermi_level_per_eV_per_atom": 0.57, "mean_states_per_eV_per_atom_in_ranges_from_the_fermi_level": {"−1.5 to 0 eV": 0.56, "−0.3 to 0 eV": 0.59, "0 to 0.3 eV": 0.59, "0 to 1.5 eV": 1.22}, "shares_at_the_fermi_level_percent": {"Sc 3d": 61, "In 5p": 15, "La 5d": 12, "In 5s": 4, "La 4f": 2, "the rest": 7}, "states_at_the_fermi_level_per_eV_per_atom_of_its_element": {"La 5d": 0.78, "La 4f": 0.11, "Sc 3d": 0.83, "In 5s": 0.045, "In 5p": 0.17}}, "structure": {"cell": {"a": 5.141, "b": 7.181, "c": 15.442}, "sites": [["La", "2a", 0, 0, 0], ["Sc", "2d", 0.5, 0, 0.5], ["Sc", "4i", 0, 0, 0.3315], ["Sc", "4j", 0.5, 0, 0.1589], ["In", "4h", 0, 0.2233, 0.5], ["In", "8l", 0, 0.2632, 0.1749]], "relaxed_in": "r²SCAN", "starting_structure": "a calculated one from the Alexandria database"}, "ground_state": {"method": "r²SCAN", "program": "our DFT code", "energy_above_hull_meV_per_atom": 75, "magnetic_order": "none"}, "notes_on_the_results": {"notes": ["Within 1.5 eV of the Fermi level the density of states, per eV and atom and averaged over about 0.1 eV, is highest (1.73) at +0.60 eV. Within 1.5 eV of the Fermi level it is lowest (0.48) at −1.00 eV."]}, "run_times": {"this_property": ["Our DFT code, r²SCAN single point with density of states (12 atoms, 7×7×7 k-mesh, 14×14×14 k-mesh for the density of states): 88 s on 16 vCPUs (AMD EPYC)."]}}